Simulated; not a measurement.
{"formula": "Hg2Cd", "space_group": "I4/mmm", "property": "Seebeck coefficient against doping and temperature", "of": {"carriers": "holes"}, "method": {"name": "Boltzmann equation at a constant relaxation time, on r²SCAN's bands with spin–orbit coupling", "program": "The DFT code and BoltzTraP2 26.3.1", "known_error": "In our tests on six undoped semimetals at 300 K, it had the wrong sign in four, and missed the measured coefficients by 9 to 177 μV/K. In later tests with the DFT code on ScAs and WSi₂, whose bands overlap by over 1 eV, it had the right signs, and missed their small coefficients by up to 7 μV/K. Our only test on a doped crystal whose bands overlap by over 0.1 eV in r²SCAN was Cu₃SbSe₄, which is really a semiconductor, and there it missed measured coefficients by up to 340 μV/K."}, "notes": ["Each mass is that of one parabolic band with as many holes and the same conductivity or Seebeck coefficient. Those are of the holes alone, and count the undoped crystal's own among them.", "The values without an axis are for grains of all orientations side by side.", "While one sign of carrier conducts, the coefficient depends on how the relaxation time changes with energy, and not on its length. The second set of values has scattering in proportion to the density of states, which in doped crystals missed measurements by more, nearly always falling short, and sometimes had the wrong sign. Among undoped semimetals it had the measured sign in CoSi, NbP, NbAs, TaAs and ScAs, but on r²SCAN's bands not in Fe₂VAl.", "Doping only moves the Fermi level in the static crystal's bands, which is crude at 10²¹ per cm³. Phonon drag and polarons are left out, and whether the crystal can be so doped or so heated isn't calculated."], "caution": "Some of these results are doubtful; see the notes after them.", "structure": {"cell": {"a": 4.082, "c": 8.589}, "sites": [["Hg", "4e", 0, 0, 0.3328], ["Cd", "2a", 0, 0, 0]], "relaxed_in": "r²SCAN", "starting_structure": "a calculated one from the Materials Project"}, "values": {"seebeck_coefficient_microvolt_per_K": null}, "ground_state": {"method": "r²SCAN", "program": "dft", "energy_above_hull_meV_per_atom": 8, "magnetic_order": "none"}, "notes_on_the_results": {"notes": ["The interpolation misses further points by about 21 meV, which is more than our check allows. So the figures are only a guide, and aren't counted as this crystal's values.", "The undoped crystal's own electrons and holes change the coefficient by 10 μV/K or more up to 10²¹ per cm³ at 300 K, up to 10²¹ at 600 K and up to 10²¹ at 900 K, and the second set's often at heavier doping and lower temperature too. Those values hang on the overlap, and on giving electrons and holes the same relaxation time. r²SCAN can close a real gap.", "The bands have an overlap of 3.76 eV, against an overlap of 3.88 eV without spin–orbit coupling. A narrow gap or an overlap can change much with the method, and these results with it.", "Within 0.3 eV of their top, the valence bands have maxima at a point near k = (0, 0, 0.15) (2 valleys) and at a point near k = (0.09, 0.09, 0) (4 valleys, 0.08 eV lower). Here k is in the reciprocal axes of the conventional cell. Valleys with a barrier of under 15 meV between them count as one.", "BoltzTraP2 interpolated the bands from 851 k-points that symmetry leaves distinct, and misses further points in and around the overlap by about 21 meV.", "If the real crystal has a gap, even HSE06 may leave it too narrow or closed, since the structure was relaxed without one, which can move the bonds that set it.", "The undoped values hang on the overlap, and the coefficient above all on the assumption that electrons and holes have the same relaxation time.", "The highest power factor is sought among the dopings of 10¹⁷ to 10²¹ per cm³ that give the coefficient the carriers' own sign, and leave the Fermi level within 0.5 eV of the overlap. At 600 and 900 K it is still rising at one of those limits. At 300, 600 and 900 K its coefficient is under 100 μV/K in size, so the carriers' own conduction of heat would leave a poor thermoelectric.", "The remaining notes are on the crystal's structure and ground state.", "Learned potentials relaxed some other structures of this formula and put them higher, and DFT didn't calculate them, so one may still be lower."]}, "run_times": {"this_property": ["r²SCAN+SOC single point with band energies (3 atoms, 800 k-points, bands at 66 k-points): 29 s on 4 vCPUs (Intel Xeon).", "r²SCAN+SOC single point with band energies, 3 runs (3 atoms, 800 k-points): from 8 s (bands at 266 k-points) to 28 s (bands at 270 k-points) on 16 vCPUs, summing to 46 s.", "BoltzTraP2, band interpolation and Boltzmann transport (3 atoms, 6 bands, 851 irreducible k-points): 58 s on 4 vCPUs (AMD EPYC).", "BoltzTraP2, band interpolation and search for valleys (3 atoms, 6 bands, 851 irreducible k-points): 49 s on 4 vCPUs (AMD EPYC).", "Together these used 21 vCPU-minutes."]}}